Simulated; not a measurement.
{"formula": "LuOBr", "space_group": "R-3m", "property": "effective masses", "method": {"name": "r²SCAN+rVV10 without spin–orbit coupling or phonons, as the bare bands' conductivity masses, averaged over each edge's carriers at 300 K", "program": "The DFT code and BoltzTraP2 26.3.1", "known_error": "In our tests against HSE06 with spin–orbit coupling, r²SCAN's mean masses were 8% off for the electrons of 12 semiconductors and 13% off for the holes of nine, which were mostly too light."}, "notes": ["A carrier's mass is the harmonic mean over directions.", "The distance to the next band is the least at one k-point, among the states within 0.1 eV of the edge.", "r²SCAN puts lutetium's filled 4f level too high, so it may form the valence top here or mix into it, where a real crystal's doesn't.", "Values are capped at 50 mₑ. A heavier mass is only rough, and the interpolation's noise can make it far too light.", "Coordinates of k are in the reciprocal axes of the conventional cell.", "The remaining notes are on the crystal's structure and ground state.", "The gap in r²SCAN+rVV10 is typically 20 to 30% too narrow, by our tests."], "values": {"electron_mass_mₑ": 1.3, "electron_masses_by_direction_mₑ": {"in the ab plane": 0.89, "along c": "over 50"}, "electron_density_of_states_mass_mₑ": 3.9, "effective_density_of_conduction_states_at_300_K_per_cm3": 2e+20, "conduction_bottom_at": "near k = (0.34, 0.33, 0.5)", "distance_to_the_next_conduction_band_eV": 1.57, "hole_mass_mₑ": 1.7, "hole_masses_by_direction_mₑ": {"in the ab plane": 1.2, "along c": 7.1}, "hole_density_of_states_mass_mₑ": 3.6, "effective_density_of_valence_states_at_300_K_per_cm3": 1.7e+20, "valence_top_at": "zone-boundary point k = (0, 0, 1.5)", "distance_to_the_next_valence_band_eV": 0.0}, "structure": {"cell": {"a": 3.726, "c": 29.403}, "sites": [["Lu", "6c", 0, 0, 0.2139], ["O", "6c", 0, 0, 0.1382], ["Br", "6c", 0, 0, 0.3883]], "relaxed_in": "r²SCAN+rVV10", "starting_structure": "a calculated one from the Alexandria database"}, "ground_state": {"method": "r²SCAN+rVV10", "program": "dft", "energy_above_hull_meV_per_atom": 0, "magnetic_order": "none"}, "notes_on_the_results": {"notes": ["Electrons, whose edge lies at a point near k = (0.34, 0.33, 0.5): 0.89 mₑ in the ab plane and 62 along c, with a harmonic mean of 1.33. Their density-of-states mass, with all bands and valleys, is 3.93 mₑ. At the edge's own wavevector, the next band lies 1.67 eV higher. Among the states within 0.1 eV of the edge, that vertical distance falls to about 1.57 eV.", "Two bands meet at the valence top, to within 5 meV."]}, "run_times": {"this_property": ["r²SCAN+rVV10 single point with band energies, 3 runs (6 atoms, 100 k-points): from 6 s (bands at 2 k-points) to 21 s (bands at 207 k-points) on 4 vCPUs (Intel Xeon), summing to 36 s.", "r²SCAN+rVV10 single point with band energies, 3 runs (6 atoms, 100 k-points): from 6 s to 9 s (both of those: bands at 320 k-points) on 16 vCPUs (Intel Xeon), summing to 24 s.", "BoltzTraP2, band interpolation and Boltzmann transport (6 atoms, 6 bands, 472 irreducible k-points): 9 s on 4 vCPUs (AMD EPYC).", "Together these used 9.4 vCPU-minutes."]}}